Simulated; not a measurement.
{"formula": "MnCoNi4", "space_group": "Pmmm", "property": "magnetic moments under pressure", "method": {"name": "r²SCAN, from cells of slightly less and more volume with the shape and atoms relaxed, at 0 K", "program": "dft", "known_error": "In our tests of r²SCAN on three strongly magnetic metals, the net moment's fall with pressure was within 12% of the measured one in two of them, but three times too small in YFe₂, and in 29 crystals whose d ln m/d ln V was 1 or more, another meta-GGA found no magnetic order in half, and typically differed by a factor of two in the rest."}, "notes": ["The remaining notes are on the crystal's structure and ground state.", "r²SCAN puts the magnetic metals Cr, Fe and Co too low in energy beside many of their compounds, so one that has been made can seem unstable, most of all where that element is among its competing phases.", "r²SCAN can give a metal moments that are too large, or that the real one lacks, and can choose the wrong order."], "structure": {"cell": {"a": 2.53, "b": 3.452, "c": 7.593}, "sites": [["Mn", "1a", 0, 0, 0], ["Co", "1h", 0.5, 0.5, 0.5], ["Ni", "2q", 0, 0, 0.3389], ["Ni", "2t", 0.5, 0.5, 0.1745]], "relaxed_in": "r²SCAN", "starting_structure": "a calculated one from the Alexandria database"}, "values": {"log_moment_slope_with_log_volume": 0.71, "hydrostatic_bulk_modulus_GPa": 188}, "ground_state": {"method": "r²SCAN", "program": "dft", "energy_above_hull_meV_per_atom": 87, "magnetic_order": "ferromagnetic"}, "notes_on_the_results": {"notes": ["With 2% less and more volume (steps of 0.02 in ln V), and the shape and atoms relaxed, in the same magnetic order, the pressure changes by +3.94 and −3.58 GPa, which is a bulk modulus of 188 GPa. Each 1% of volume changes a by 0.37%, b by 0.24% and c by 0.38%.", "The integral of the spin density's size, which is 1.55 μB per atom, changes by −1.44% when squeezed and by +1.41% when stretched, so d ln m/d ln V is 0.71. The net moment changes by −0.109 and +0.106 μB per formula unit."]}, "run_times": {"this_property": ["r²SCAN relaxation in a fixed cell, 8 runs (6 atoms, 1,320 k-points, spin-polarised): from 12 s (1 step) to 40 s (2 steps) on 16 vCPUs, summing to 2.6 min."]}}